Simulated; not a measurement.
{"formula": "RbAcSnS4", "space_group": "P2_1/m", "property": "relaxed structure and formation energy", "method": {"name": "r²SCAN+rVV10", "program": "dft", "known_error": "On compounds with a large volume per atom in our tests, it missed measured formation enthalpies by 0.06 eV per atom and volumes by 1.7% on average."}, "notes": ["A learned potential took the relaxation's first steps, and DFT finished it. No distortion of lower symmetry was looked for, except any that an order of spins or orbitals brings, so the crystal may be unstable against one.", "The values with spin–orbit coupling rest on a further run, with no atom moved. All the others leave it out.", "The hull is built from a list of measured and predicted phases of these elements, in the same method. Most of those were relaxed by a learned potential and then loosely by DFT, which in a few left the potential's cell as it was.", "A label such as S1 counts that element's sites, in the structure's order.", "The formation energy is relative to bcc Rb, fcc Ac, grey Sn and orthorhombic S₈.", "Our list of phases has no other structure of this formula, so none was compared.", "Actinium has no stable isotope, so this crystal is radioactive.", "The gap in r²SCAN+rVV10 is typically 20 to 30% too narrow, by our tests."], "caution": "Some of these results are doubtful; see the notes after them.", "values": {"formation_energy_eV_per_atom": -1.515, "energy_above_hull_meV_per_atom": 14, "cohesive_energy_eV_per_atom": 4.44, "band_gap_eV": 2.68, "gap_is_direct": false, "least_direct_gap_eV": 2.73, "density_g_per_cm3": 4.43, "volume_Å3_per_atom": 29.97, "magnetic_order": "none", "formation_energy_with_spin_orbit_eV_per_atom": -1.511, "band_gap_with_spin_orbit_eV": 2.68, "least_direct_gap_with_spin_orbit_eV": 2.72, "dimensions_of_bonding": 3, "is_polar": false, "nearest_neighbours_Å": {"Sn–S": 2.36, "Ac–S": 3.02, "Rb–S": 3.32}, "neighbours": {"Rb": "8 S at 3.32 to 3.63 Å", "Ac": "8 S (6 at 3.02 to 3.08 and 2 at 3.67 Å) and 2 Sn at 3.68 and 3.74 Å", "Sn": "4 S (1 at 2.36, 2 at 2.39 and 1 at 2.40 Å) [SnS₄ tetrahedron, angles 99 to 116°]", "S1": "1 Sn at 2.40 Å, 3 Ac (1 at 3.04 and 2 at 3.67 Å) and 1 Rb at 3.32 Å", "S2": "1 Sn at 2.36 Å, 1 Ac at 3.02 Å and 3 Rb (1 at 3.33 and 2 at 3.63 Å)", "S3": "1 Sn at 2.39 Å, 2 Ac at 3.06 and 3.08 Å and 2 Rb at 3.53 and 3.57 Å"}, "lowest_mixture_of_other_formulas": [{"formula": "Ac2SnS5", "space_group": "Pbam", "share_of_atoms": 0.571, "formation_energy_eV_per_atom": -1.837, "structure_is_by_analogy": true}, {"formula": "Rb2SnS3", "space_group": "P-1", "share_of_atoms": 0.429, "formation_energy_eV_per_atom": -1.118, "structure_is_by_analogy": true}], "energy_above_that_mixture_meV_per_atom": 14}, "structure": {"cell": {"a": 7.062, "b": 6.893, "c": 9.044, "beta": 107.61}, "sites": [["Rb", "2e", 0.2344, 0.25, 0.4367], ["Ac", "2e", 0.2656, 0.25, 0.9427], ["Sn", "2e", 0.719, 0.25, 0.8118], ["S", "2e", 0.9208, 0.25, 0.0787], ["S", "2e", 0.9213, 0.25, 0.6471], ["S", "4f", 0.4904, 0.5135, 0.7781]], "relaxed_in": "r²SCAN+rVV10", "before_relaxation": {"source": "a calculated one from the Alexandria database", "space_group": "P2_1/m", "cell": {"a": 7.147, "b": 7.011, "c": 9.318, "beta": 106.76}, "sites": [["Rb", "2e", 0.2288, 0.25, 0.4344], ["Ac", "2e", 0.2687, 0.25, 0.9443], ["Sn", "2e", 0.7264, 0.25, 0.8207], ["S", "2e", 0.9277, 0.25, 0.0779], ["S", "2e", 0.931, 0.25, 0.6596], ["S", "4f", 0.4982, 0.5114, 0.7878]]}}, "notes_on_the_results": {"notes": ["In a separate calculation of its elastic constants at 0 K, a strain lowered the structure's energy, so it came out mechanically unstable. These values are for it undistorted.", "Through its 8 S, Ac shares edges with 4 Ac and 4 Sn, and corners with 2 Ac. Through its 4 S, Sn shares edges with 4 Ac. That count leaves out Rb.", "No moments survive from a start with parallel spins.", "The band gap is indirect, from Γ to the zone-boundary point k = (0.5, 0, 0). The least direct gap lies at Γ. Here k is in the reciprocal axes of the conventional cell."]}, "run_times": {"relaxation_and_ground_state": ["The learned potential PET-MAD, first guess at the structure, which DFT may not use (14 atoms): 11 s on 4 vCPUs (AMD EPYC).", "r²SCAN+rVV10 single point, 2 runs (14 atoms): 34 s (18 k-points) and 1.7 min (24 k-points, spin-polarised) on 4 vCPUs (Intel Xeon).", "r²SCAN+rVV10 single point (14 atoms, 96 k-points): 15 s on 16 vCPUs (AMD EPYC).", "r²SCAN+rVV10 relaxation (14 atoms, 24 k-points, 7 steps): 62 s on 16 vCPUs (AMD EPYC).", "r²SCAN+rVV10 single point with band energies, 2 runs (14 atoms, 24 k-points): 9 s (bands at 21 k-points) and 13 s (bands at 76 k-points) on 16 vCPUs (AMD EPYC).", "r²SCAN+rVV10+SOC single point with band energies (14 atoms, 18 k-points, bands at 12 k-points): 50 s on 16 vCPUs (AMD EPYC).", "Together these used 50 vCPU-minutes."]}}